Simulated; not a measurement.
{"material": "amorphous Si₅₄Al₂₈Ge₁₈ oxide", "family": "silicate glasses and oxynitrides", "design": {"base": "Si", "second": "Al", "second_percent": 28, "third": "Ge", "third_percent": 18, "fourth": null, "fourth_percent": 0, "nitrogen": 0}, "nominal_atomic_percent": {"Al": 9.79, "Ge": 6.29, "O": 65.03, "Si": 18.88}, "method": "One cell of this glass, which learned potentials quenched from the melt and DFT then relaxed. One cell's values scatter about the glass's. Springs kept the hot anions from pairing. So fast a quench leaves more disorder than a real glass has, and the composition may really crystallise or unmix. VASP then calculated the cells in r²SCAN+rVV10 at one k-point, without spin. A cell counts as relaxed if no force is over 0.15 eV/Å. A learned potential proposes how the ions follow a strain or a field, and directions in which it slides are pinned. That can leave one cell's modulus a fifth too high. The moduli are Voigt's averages, an upper bound. Neighbours are counted within 1.32 times the cation's usual distance to its three nearest anions, and their means are over the cations. The mean bond length averages each kind of bond's median. The formation energy is from the elements' crystals and molecules, whose runs had their own cutoff and k-meshes, with no correction. The electrons' responses are plain r²SCAN's. The spectrum is of independent electrons on a finer mesh, with the empty bands raised by HSE06's shift. Tauc's line is fitted where α is 30,000 to 200,000 per cm, and no gap is given where it ends well below the cells' lowest transitions. The index is at 633 nm, from ε∞ in a finite field, with that spectrum's dispersion.", "check_against_measurements": {"summary": "Against measurements on dense films and bulk glasses of oxides and oxynitrides, this method's mean error, and its root-mean-square error in a change, were: density 1% low and 5% (45 cases); Young's modulus 18% low and 21% (29 cases); index 1% high and 3% (34 cases); dielectric constant κ 3% low and 37% (76 cases); Tauc gap 13% low and 23% (31 cases, and 1 with no value). Over amorphous materials of all sorts, they were 1% high and 2% for 50 bond lengths, and 1% high and 13% for 53 coordination numbers. No formation energy or thermal conductivity was compared.", "properties": {"density": {"bar": "met", "least_change_taken_as_resolved": "12%"}, "Young's modulus": {"bar": "missed, with an error in a change of 21% (23% among films), against a bar of 11% and 64% for predicting no change", "least_change_taken_as_resolved": "26%"}, "refractive index": {"bar": "missed, with an error in a change of 4.1% among films, against a bar of 3.5% and 19% for predicting no change", "least_change_taken_as_resolved": "7%"}, "dielectric constant κ": {"bar": "missed, with an error in a change of 37% (45% among films), against a bar of 15% and 90% for predicting no change", "least_change_taken_as_resolved": "57%"}, "Tauc gap": {"bar": "missed, with an error in a change of 23%, against a bar of 9% and 39% for predicting no change", "least_change_taken_as_resolved": "26%"}, "mean bond length": {"bar": "missed, with an error in a change of 2.7% among films, against a bar of 2% and 22% for predicting no change", "least_change_taken_as_resolved": "4%"}, "mean coordination number": {"bar": "missed, with an error in a change of 13% (15% among films), against a bar of 10% and 69% for predicting no change", "least_change_taken_as_resolved": "17%"}}}, "atoms_in_the_cell": {"Al": 10, "Ge": 6, "O": 65, "Si": 19}, "density_g_per_cm3": 2.633, "youngs_modulus_gpa": 60.157, "mean_coordination": 4.029, "mean_bond_length_angstrom": 1.683, "formation_energy_ev_per_atom": -2.786, "bulk_modulus_gpa": 37.388, "shear_modulus_gpa": 24.418, "failures": [], "structure_from_the_learned_potential": {"cubic_cell_side_angstrom": 11.308, "positions_angstrom": {"Al": [[9.315, 5.541, 9.42], [9.302, 5.327, 6.751], [5.881, 5.661, 4.118], [4.213, 9.698, 0.812], [10.91, 5.943, 3.963], [5.531, 1.078, 11.046], [1.313, 7.656, 1.854], [0.938, 6.694, 6.224], [5.02, 0.58, 2.813], [2.96, 1.111, 10.663]], "Ge": [[8.442, 8.304, 7.993], [7.352, 2.662, 1.483], [6.631, 7.626, 1.5], [9.369, 2.844, 7.632], [0.834, 1.386, 1.507], [9.636, 8.522, 2.435]], "O": [[10.452, 6.156, 5.716], [4.363, 2.272, 10.36], [0.97, 8.421, 9.48], [9.676, 8.864, 9.052], [9.136, 11.107, 10.737], [4.041, 1.884, 3.302], [2.99, 6.77, 9.474], [8.438, 2.181, 0.217], [6.301, 6.826, 2.972], [8.346, 2.752, 2.873], [4.473, 10.153, 8.222], [8.9, 9.065, 6.519], [8.042, 4.881, 10.302], [6.371, 10.463, 6.396], [2.987, 4.33, 3.4], [2.468, 0.394, 9.209], [8.275, 0.698, 5.43], [1.435, 9.36, 2.134], [10.604, 8.964, 0.114], [3.878, 3.224, 5.585], [4.109, 6.261, 4.731], [0.172, 0.18, 0.42], [3.765, 10.56, 2.432], [5.582, 4.026, 3.701], [6.325, 6.599, 0.117], [3.168, 8.801, 11.127], [6.543, 4.119, 1.028], [8.399, 7.78, 1.502], [6.813, 8.765, 8.364], [6.812, 0.734, 10.01], [5.085, 2.968, 7.955], [2.385, 7.75, 6.158], [3.011, 4.179, 9.045], [10.344, 1.975, 4.287], [1.362, 5.719, 7.586], [5.972, 1.697, 5.911], [6.28, 6.056, 5.781], [10.992, 7.264, 2.672], [2.643, 6.921, 2.671], [6.209, 0.006, 3.897], [10.189, 4.525, 3.41], [9.726, 10.234, 2.008], [1.298, 5.904, 4.603], [8.522, 3.789, 6.407], [8.641, 6.516, 7.938], [5.463, 4.619, 9.98], [10.356, 1.653, 6.828], [4.073, 5.819, 7.356], [1.434, 0.568, 2.938], [4.999, 8.221, 6.522], [2.243, 9.966, 4.569], [9.378, 8.613, 4.154], [10.911, 2.561, 1.847], [2.02, 10.226, 7.134], [5.787, 9.105, 1.218], [2.099, 1.997, 0.532], [10.055, 4.41, 8.247], [6.055, 1.387, 1.437], [10.537, 10.825, 5.263], [0.201, 8.595, 5.862], [3.639, 0.974, 6.924], [10.368, 6.609, 10.18], [8.878, 1.913, 8.988], [1.337, 7.02, 0.275], [4.225, 11.29, 0.016]], "Si": [[8.334, 1.136, 10.285], [4.62, 2.215, 6.604], [2.186, 10.442, 3.025], [1.811, 9.217, 5.921], [4.152, 3.319, 3.97], [10.774, 8.138, 10.022], [9.958, 2.977, 3.09], [10.223, 10.507, 0.463], [6.696, 0.365, 5.373], [4.476, 3.556, 9.317], [2.769, 5.867, 3.83], [2.168, 7.767, 10.43], [10.056, 9.299, 5.443], [5.656, 9.421, 7.382], [6.626, 5.073, 11.006], [9.852, 0.977, 5.434], [3.151, 11.092, 7.909], [4.835, 6.649, 6.228], [2.78, 5.648, 8.342]]}}, "structure_relaxed_by_dft": {"cubic_cell_side_angstrom": 11.285, "positions_angstrom": {"Al": [[9.305, 5.524, 9.404], [9.255, 5.317, 6.729], [5.88, 5.642, 4.108], [4.2, 9.686, 0.811], [10.88, 5.938, 3.96], [5.515, 1.07, 11.024], [1.317, 7.641, 1.851], [0.926, 6.681, 6.211], [5.009, 0.568, 2.806], [2.951, 1.129, 10.645]], "Ge": [[8.424, 8.299, 7.995], [7.317, 2.661, 1.486], [6.624, 7.62, 1.495], [9.356, 2.83, 7.605], [0.829, 1.399, 1.512], [9.632, 8.514, 2.423]], "O": [[10.421, 6.148, 5.707], [4.363, 2.271, 10.342], [0.976, 8.412, 9.466], [9.665, 8.863, 9.045], [9.119, 11.084, 10.716], [4.028, 1.864, 3.305], [2.996, 6.754, 9.452], [8.394, 2.17, 0.214], [6.31, 6.814, 2.972], [8.314, 2.742, 2.876], [4.447, 10.128, 8.217], [8.881, 9.051, 6.515], [8.027, 4.874, 10.284], [6.35, 10.447, 6.396], [2.981, 4.325, 3.382], [2.466, 0.439, 9.177], [8.272, 0.673, 5.421], [1.409, 9.345, 2.138], [10.589, 8.947, 0.137], [3.872, 3.228, 5.572], [4.116, 6.24, 4.721], [0.186, 0.184, 0.419], [3.748, 10.535, 2.426], [5.577, 4.009, 3.68], [6.301, 6.601, 0.109], [3.163, 8.787, 11.108], [6.507, 4.114, 1.016], [8.391, 7.777, 1.483], [6.795, 8.763, 8.374], [6.784, 0.708, 9.98], [5.078, 2.95, 7.936], [2.39, 7.724, 6.139], [2.998, 4.16, 9.029], [10.331, 1.963, 4.27], [1.353, 5.712, 7.575], [5.973, 1.701, 5.876], [6.289, 6.027, 5.774], [10.98, 7.246, 2.664], [2.657, 6.925, 2.668], [6.198, 11.267, 3.884], [10.147, 4.526, 3.41], [9.703, 10.237, 2.019], [1.292, 5.896, 4.588], [8.499, 3.769, 6.375], [8.627, 6.51, 7.93], [5.453, 4.625, 9.938], [10.354, 1.638, 6.816], [4.068, 5.785, 7.337], [1.422, 0.575, 2.944], [5.002, 8.195, 6.522], [2.248, 9.946, 4.566], [9.359, 8.58, 4.146], [10.876, 2.572, 1.834], [2.006, 10.204, 7.128], [5.774, 9.103, 1.224], [2.101, 2.012, 0.546], [10.031, 4.405, 8.216], [6.028, 1.375, 1.44], [10.54, 10.79, 5.241], [0.202, 8.562, 5.856], [3.646, 0.957, 6.879], [10.352, 6.599, 10.161], [8.847, 1.903, 8.959], [1.341, 6.996, 0.276], [4.2, 11.272, 0.015]], "Si": [[8.306, 1.127, 10.256], [4.621, 2.208, 6.577], [2.174, 10.425, 3.025], [1.81, 9.192, 5.915], [4.142, 3.31, 3.954], [10.758, 8.127, 10.014], [9.926, 2.976, 3.089], [10.203, 10.497, 0.472], [6.692, 0.354, 5.358], [4.47, 3.548, 9.294], [2.768, 5.861, 3.821], [2.172, 7.746, 10.408], [10.035, 9.272, 5.435], [5.64, 9.404, 7.384], [6.606, 5.074, 10.976], [9.849, 0.964, 5.42], [3.139, 11.079, 7.887], [4.84, 6.624, 6.222], [2.773, 5.629, 8.324]]}}, "run_times": ["melt and quench on the learned potential PET-MAD-S 1.6 (with VASP's single points, to correct its pressure), 6 runs (100 to 103 atoms): 5,729 to 6,332 s each on 4 vCPUs (AMD EPYC, Intel Xeon).", "r²SCAN+rVV10 relaxation in VASP, 6 runs (100 to 103 atoms): 476 to 1,027 s each on 16 vCPUs (AMD EPYC, Intel Xeon).", "r²SCAN response to a field in VASP, 4 runs (100 to 103 atoms): 1,448 to 2,061 s each on 16 vCPUs (AMD EPYC, Intel Xeon).", "r²SCAN+rVV10 force constants in VASP, 4 runs (100 to 103 atoms): 799 to 1,580 s each on 16 vCPUs (AMD EPYC).", "r²SCAN+rVV10 elastic constants in VASP, 6 runs (100 to 103 atoms): 1,508 to 4,132 s each on 16 vCPUs (AMD EPYC, Intel Xeon).", "HSE06 levels in VASP, 4 runs (100 to 103 atoms): 145 to 258 s each on 16 vCPUs (AMD EPYC, Intel Xeon).", "r²SCAN optical spectrum in VASP, 4 runs (100 to 103 atoms): 367 to 775 s each on 16 vCPUs (AMD EPYC).", "r²SCAN response to a field in VASP (again, by damped steps, as the Born charges had missed their sum rule) (100 atoms): 2,819 s on 16 vCPUs (AMD EPYC)."]}